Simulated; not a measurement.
{"formula": "BaSi2O5", "space_group": "C2/c", "property": "point defect", "of": {"defect": "O vacancy", "site": ["O", "4e", 0, 0.77, 0.25]}, "method": {"name": "r²SCAN supercell at one k-point, searched from several starting structures in PBEsol, corrected for its size, and set against HSE06's band edges", "program": "VASP 6.6.1, with our DFT code for the band edges and the permittivity, and pydefect 0.10.1 for the correction", "known_error": "Seven anion vacancies' levels were 0.6 eV from measured ones on average; formation energies were 0.5 eV off for Schottky and Frenkel pairs, nearly all in halides, and a like calculation of neutral oxygen vacancies was 0.8 eV off."}, "notes": ["The remaining notes are on the crystal's structure and ground state.", "The gap in r²SCAN is typically 20 to 30% too narrow, by our tests."], "caution": "Some of these results are doubtful; see the notes after them.", "structure": {"cell": {"a": 23.231, "b": 4.657, "c": 13.655, "beta": 97.53}, "sites": [["Ba", "4a", 0, 0, 0], ["Ba", "8f", 0.1638, 0.4523, 0.4362], ["Si", "8f", 0.0664, 0.1069, 0.7711], ["Si", "8f", 0.1022, 0.4116, 0.1504], ["Si", "8f", 0.237, 0.3758, 0.1795], ["O", "4e", 0, 0.77, 0.25], ["O", "8f", 0.0705, 0.4665, 0.5498], ["O", "8f", 0.0693, 0.1217, 0.1807], ["O", "8f", 0.0864, 0.0064, 0.3789], ["O", "8f", 0.1077, 0.3792, 0.7476], ["O", "8f", 0.1687, 0.322, 0.1355], ["O", "8f", 0.2297, 0.0072, 0.9061], ["O", "8f", 0.2369, 0.4354, 0.7806]], "relaxed_in": "r²SCAN", "starting_structure": "a measured one from the Crystallography Open Database"}, "values": {"host_band_gap_eV": 6.57, "stable_charges": [2, 0], "further_charges_may_be_stable": true, "transition_levels": [{"charges": "+2/0", "above_valence_band_eV": 3.69, "below_conduction_band_eV": 2.88}], "formation_energy_with_fermi_level_at_valence_band_top_eV": {"+2": -6.27, "0": 1.11}, "formation_energy_with_fermi_level_in_mid_gap_eV": 0.3, "growth_for_these_energies": {"favours_the_defect": "most", "chemical_potentials_from_elements_at_0_K_eV": {"O": -4.55}, "in_equilibrium_with": ["elemental Si", "solid Ba₂Si₃O₈ from the Materials Project"]}, "opposite_growth": {"chemical_potentials_from_elements_at_0_K_eV": {"O": -1.1}, "in_equilibrium_with": ["O₂ gas at 1000 K and 1 bar"], "adds_to_formation_energy_eV": 3.45}}, "ground_state": {"method": "r²SCAN", "program": "our DFT code", "energy_above_hull_meV_per_atom": 0, "magnetic_order": "none"}, "notes_on_the_results": {"notes": ["Charges from +2 to 0 were calculated, in a supercell of 96 atoms whose images lie 9.3 Å apart. There, at one mean-value k-point, away from Γ, VASP relaxed ten defect structures with PBEsol, and then, with r²SCAN, the best at each charge that the defect held. A relaxation stops, often at its first step in the second functional, once it is predicted to gain under 4 meV more in the first or 8 meV in the second, and that gain is counted. One that runs out of steps may have up to 50 meV left. The size correction (after Kumagai and Oba) uses a static permittivity of 6.7 to 9.2 by axis. Of three sites it is on the one that is lowest at a charge of +2, by 0.73 and 3.87 eV in PBEsol. Its other charges were started only there, and on another site its levels may differ. Of the eight sites that O has, only three were calculated.", "Aligned by the mean electrostatic potential, HSE06's valence-band top lies 0.81 eV below r²SCAN's, and its conduction-band bottom 0.31 eV above r²SCAN's, whose gap is 5.45 eV with the supercell's settings. Unless it is said below, a deep level stays put while those edges move, so its depth changes by that edge's shift.", "The level (+2/0) takes more than one electron at once (negative U), and there the charge +1 lies 0.91 eV higher with its electron self-trapped (and its self-interaction taken out).", "At a charge of +2, one Si atom nearby moves 1.4 Å away from the site, and then has 4 O at 1.57 to 1.72 Å, while one other Si atom moves 1.2 Å away from the site. At a charge of 0, its 2 nearest Si (at first 1.64 Å away) move about 0.25 Å inwards.", "No run was made at a negative charge, since the search stops where PBEsol shows no level of the defect's own for more electrons, so such a state isn't ruled out.", "These further numbers aren't settled. The distortion that traps the electron costs 3.61 eV, so that its light would peak at 1.00 eV.", "With the Fermi level at the valence-band top, the formation energy is −1.67 eV at a charge of +1. By these runs that charge is never stable.", "O₂ is taken as no richer than at 1000 K and 1 bar, and all else is at 0 K. With the Fermi level less than 3.14 eV above the valence-band top its energy is below zero, so it would form until it had pushed the Fermi level back.", "Only the nearest neighbours are listed, so longer bonds may be left out. HSE06 often makes so wide a gap too narrow, by a few tenths of an eV or, in the widest, by over 2 eV, so levels may lie further from one edge or both than is given, and one just inside the true gap may be missed. The edges' error also passes into the formation energies of charged states, and of those with a shallow or localised carrier.", "Another form of this crystal is 5 meV per atom lower, so this one may be unstable to a distortion that this supercell can't hold."]}, "run_times": {"this_property": ["Our DFT code, r²SCAN single point (48 atoms, 15 k-points): 13 s on 16 vCPUs (AMD EPYC).", "Our DFT code, HSE06 single point (48 atoms, 10 k-points): 2.6 min on 32 vCPUs (AMD EPYC).", "Our DFT code, r²SCAN single point with band energies (48 atoms, 48 k-points, bands at 4 k-points): 21 s on 16 vCPUs (AMD EPYC).", "Our DFT code, r²SCAN DFPT Γ-point phonons, permittivity and Born charges with their ground state (48 atoms, 15 k-points, further k-points of its own for the field's response): 2.3 min on 16 vCPUs (AMD EPYC).", "pydefect, finite-size charge corrections, 13 runs: 2 to 5 s each on 4 vCPUs, summing to 35 s.", "Its runs, timed or not, include those on the perfect crystal, and any on an element, but not those behind its hull of competing phases."]}}